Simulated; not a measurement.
{"formula": "BaCa3Zn2", "space_group": "P4mm", "property": "orbital make-up of the electronic states", "method": {"name": "r²SCAN, with Löwdin's projections of the states", "program": "our DFT code", "known_error": "In our tests on 61 crystals, our DFT code and VASP agreed within 0.05 eV on a centre and 1 point on a share nine times in ten, but another choice of orbitals often changes a share by 10 to 60% of itself, and typically moves a centre by 0.1 eV, or by 0.3 for an early metal's d and 0.7 for a metal's p."}, "notes": ["Our DFT code projects the states on free atoms' orbitals, made orthogonal by Löwdin's method, and our own script averages over energy, so counts and shares are approximate.", "A shell's centre is the mean energy of the middle 80% of its filled states, over all its element's atoms, and its marks are the means around their 10% and 90% points. Its count includes its share of the bonds, so a formally empty shell has one too.", "In our tests against measurement (in arXiv:1505.05245 and arXiv:2007.11150), r²SCAN put the d states of Zn and Cd 1.6 to 3.2 eV too high.", "Energies are from the Fermi level, and states are counted down to −17 eV. A shell may have gaps between its marks, so its centre is a mean and needn't be a level. Weight in a distant band can pull a mark far out, and the centre too.", "Densities of states are of both spins, and are converged to about 5%, except beside narrow peaks and in dips. Those at the Fermi level are averaged over about 0.1 eV, so beside a steep edge they take in its tail.", "The rest of the states lies in shells that aren't named, such as most elements' outer s, or in no orbital, as between the atoms. Most metals' empty p shells aren't projected on, so their neighbours' counts and shares take in part of that weight.", "The empty d shells of Ba and Ca are projected on for the shares, and not for the counts.", "The d shells of Ba and Ca are wide enough to take in part of the neighbours' states, so their weight at the Fermi level can be too high.", "These states are calculated without spin–orbit coupling, which would split Ba 5p."], "structure": {"cell": {"a": 3.804, "c": 13.717}, "sites": [["Ba", "1a", 0, 0, 0], ["Ca", "1a", 0, 0, 0.2744], ["Ca", "1b", 0.5, 0.5, 0.4896], ["Ca", "1b", 0.5, 0.5, 0.7446], ["Zn", "1a", 0, 0, 0.6174], ["Zn", "1b", 0.5, 0.5, 0.1588]], "relaxed_in": "r²SCAN", "starting_structure": "a calculated one from the Open Quantum Materials Database"}, "values": {"filled_shells": {"Ba 5p": {"electrons_per_atom": 6.0, "centre_eV": -14.2, "lower_mark_eV": -14.7, "upper_mark_eV": -13.8}, "Zn 3d": {"electrons_per_atom": 10.0, "centre_eV": -7.09, "lower_mark_eV": -7.1, "upper_mark_eV": -7.0}}, "states_at_the_fermi_level_per_eV_per_atom": 0.73, "mean_states_per_eV_per_atom_in_ranges_from_the_fermi_level": {"−1.5 to 0 eV": 0.7, "−0.3 to 0 eV": 1.12, "0 to 0.3 eV": 0.63, "0 to 1.5 eV": 0.83}, "shares_at_the_fermi_level_percent": {"Ca 3d": 41, "Ba 5d": 25, "the rest": 33}, "states_at_the_fermi_level_per_eV_per_atom_of_its_element": {"Ba 5d": 1.1, "Ca 3d": 0.6, "Zn 3d": 0.005}}, "ground_state": {"method": "r²SCAN", "program": "our DFT code", "energy_above_hull_meV_per_atom": 22, "magnetic_order": "none"}, "notes_on_the_results": {"notes": ["Within 1.5 eV of the Fermi level the density of states, per eV and atom and averaged over about 0.1 eV, is highest (1.49) at the upper end of that range. Within 1.5 eV of the Fermi level it is lowest (0.46) at −1.10 eV."]}, "run_times": {"this_property": ["Our DFT code, r²SCAN single point with density of states, 2 runs (6 atoms, 243 k-points, 1,445-point k-mesh for the density of states): 32 to 49 s each on 4 vCPUs (AMD EPYC).", "Of these, the runs added for the analysis of the shells (methods run: r²SCAN) used 2.1 vCPU-minutes.", "Of these, the runs added for the analysis of the Fermi level (methods run: r²SCAN) used 3.3 vCPU-minutes.", "A calculation may also rest on runs that weren't added for it."]}}